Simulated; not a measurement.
{"pair": "Ca–Te", "atomic_numbers": [20, 52], "series": ["Short-range repulsion between Ca and another atom", "Short-range repulsion between Te and another atom"], "about": "The energy of two neutral atoms as they're pushed together, over that of the separate atoms in the same method. It sets how an ion scatters and slows in plasma etching, sputtering and implantation. Each value is that of the lowest electronic state found with the nuclei at rest. A real collision can be too fast to stay in that state, and can eject electrons, and in a solid the neighbours change the last few eV.", "method": "All-electron calculations in PySCF, spin-unrestricted, with scalar relativity (spin-free X2C), Gaussian nuclei, density fitting and no spin–orbit coupling. The basis is Dyall's uncontracted all-electron triple-zeta one, to which we added even-tempered diffuse functions, and d and f functions in its gaps. It has no counterpoise correction. Of the functionals, r²SCAN is the main one, and only ωB97M-V has a term for dispersion.", "search": "At each distance r²SCAN searched the spins and the numbers of filled σ, π, δ and φ orbitals, in the like double-zeta basis, with real orbitals and the symmetry C2v. It moved one electron at a time, tried the neighbouring distances' configurations and orbitals, and tried opposite spins on the two atoms. The other methods ranked up to twelve of its configurations within 2 eV of its lowest, in that basis. Its own lowest few and each of theirs were then run in the triple-zeta basis, where each method gives its lowest. They all start from r²SCAN's orbitals, so they can miss a state that it puts higher or lacks, as where Hartree–Fock would part the two spins further, or slide into another of the same symmetry. No solution's stability was tested, so one may be a saddle point, and too high. For each free atom, up to eight within 2 eV were run in every method. A d-block atom was also run from every high-spin filling of its s and d orbitals, and of their hybrids. Under about 100 eV, Hartree–Fock then made a like search of its own for the pair, and gives the lower of its two results. MP2 and CCSD(T) weren't run on that search's states.", "correlated_methods": "CCSD(T) is unrestricted MP2 in the triple-zeta basis, plus the difference between CCSD(T) and MP2 in the double-zeta one, without its highest empty orbitals. For the pair it's the lowest over the configurations that are lowest in r²SCAN, ωB97M-V or MP2. A run with an amplitude over 0.6 has broken down, and isn't counted, for the pair or for an atom. CCSD(T) also needs the same Hartree–Fock determinant in both bases. So under 100 eV it isn't given where a jump in the difference between their MP2 correlation energies suggests otherwise, as at about 0.2% of points. MP2 and CCSD(T) correlate the outer 34 of the 72 electrons, and are given only at distances where a gap still lies between those and the rest. In MP2 tests of four heavy pairs that freeze shallow shells, that raised the repulsion by up to 4% at 20 to 110 eV, and by up to 16% at a few eV.", "formulas": "ZBL, Kr–C and Molière aren't calculations of this pair. They're the general screened Coulomb formulas that simulators of sputtering and implantation use, with the last two on Firsov's screening length, as in SDTrimSP's manual (Mutzke et al., report IPP 2019-02).", "numerical_checks": "A sample of 89 pairs was searched again, about twice as widely. Atoms with open d shells are the hardest to search, and there is one such atom in 39 of those pairs, and two in 14. Of the sample's 1845 distances, the second search was over 0.05 eV lower at 5 (at worst by 0.08 eV, for Mg–La at 2.2 Å, or 4% of its energy of 2.11 eV), and the first at 4 (at worst by 0.12 eV, for Br–Zr at 2 Å, or 7.1% of its energy of -1.67 eV). At 24 test geometries of 12 pairs, a much finer grid, exact integrals on the same density, and dropping fewer nearly dependent functions each moved r²SCAN's repulsion by at most 0.004 eV, and at most 0.7%.", "lab_check": "This sort of pair hasn't been checked against measurements, which we have only for pairs of noble gases. Pairs of noble gases missed our check against 26 curves of 14 pairs, which were fitted to the scattering of fast beams between 1954 and 1974, and mostly come from one review (Leonas, Sov. Phys. Usp. 15, 266 (1973)). At the middles of those curves, from 0.4 to 78 eV, r²SCAN's closest approach is off by a mean 5.4% (the mark was 5%, the signed mean is +3.7% and the worst 13%), CCSD(T)'s by 5.4% and the ZBL formula's by 9.7%. In its changes between pairs, of a mean 0.61 Å, r²SCAN is off by 21% (the mark was a third), with the right sign in 219 of the 222 over 0.1 Å.", "free_atoms_in_r²SCAN": {"Ca": {"spin": 0, "highest_filled_level_eV": -3.83}, "Te": {"spin": 2, "highest_filled_level_eV": -5.5}}, "energies_eV": [{"distance_Å": 0.25, "r²SCAN": 10672.5, "LDA": 10646.4, "PBE0": 10668.0, "ωB97M-V": 10674.3, "Hartree–Fock": 10692.4, "MP2": 10683.9, "CCSD(T)": 10685.3, "ZBL": 10686.4, "Kr–C": 10366.7, "Molière": 10413.7}, {"distance_Å": 0.3, "r²SCAN": 6971.8, "LDA": 6951.2, "PBE0": 6967.9, "ωB97M-V": 6973.0, "Hartree–Fock": 6985.8, "MP2": 6978.7, "CCSD(T)": 6979.8, "ZBL": 6913.9, "Kr–C": 6739.6, "Molière": 7023.2}, {"distance_Å": 0.35, "r²SCAN": 4702.6, "LDA": 4685.6, "PBE0": 4700.0, "ωB97M-V": 4704.0, "Hartree–Fock": 4714.9, "MP2": 4708.1, "CCSD(T)": 4709.2, "ZBL": 4670.2, "Kr–C": 4563.8, "Molière": 4956.0}, {"distance_Å": 0.4, "r²SCAN": 3304.4, "LDA": 3289.5, "PBE0": 3302.6, "ωB97M-V": 3306.1, "Hartree–Fock": 3317.4, "MP2": 3310.0, "CCSD(T)": 3311.1, "ZBL": 3262.7, "Kr–C": 3188.3, "Molière": 3610.0}, {"distance_Å": 0.45, "r²SCAN": 2404.8, "LDA": 2391.4, "PBE0": 2403.4, "ωB97M-V": 2406.7, "Hartree–Fock": 2417.9, "MP2": 2410.6, "CCSD(T)": 2411.7, "ZBL": 2341.9, "Kr–C": 2284.0, "Molière": 2690.2}, {"distance_Å": 0.5, "r²SCAN": 1803.1, "LDA": 1791.5, "PBE0": 1802.2, "ωB97M-V": 1805.2, "Hartree–Fock": 1815.9, "MP2": 1808.7, "CCSD(T)": 1810.0, "ZBL": 1718.5, "Kr–C": 1670.5, "Molière": 2038.8}, {"distance_Å": 0.6, "r²SCAN": 1035.1, "LDA": 1026.0, "PBE0": 1034.4, "ωB97M-V": 1037.0, "Hartree–Fock": 1046.1, "MP2": 1039.2, "CCSD(T)": 1040.4, "ZBL": 974.7, "Kr–C": 939.7, "Molière": 1213.3}, {"distance_Å": 0.7, "r²SCAN": 614.7, "LDA": 607.9, "PBE0": 614.5, "ωB97M-V": 616.6, "Hartree–Fock": 624.3, "MP2": 617.9, "CCSD(T)": 619.1, "ZBL": 582.5, "Kr–C": 556.9, "Molière": 746.0}, {"distance_Å": 0.8, "r²SCAN": 390.0, "LDA": 384.8, "PBE0": 390.0, "ωB97M-V": 391.7, "Hartree–Fock": 398.1, "MP2": 392.4, "CCSD(T)": 393.4, "ZBL": 361.9, "Kr–C": 343.1, "Molière": 468.9}, {"distance_Å": 0.9, "r²SCAN": 259.2, "LDA": 254.9, "PBE0": 259.2, "ωB97M-V": 260.7, "Hartree–Fock": 266.3, "MP2": 260.8, "CCSD(T)": 261.8, "ZBL": 231.7, "Kr–C": 217.7, "Molière": 299.7}, {"distance_Å": 1.0, "r²SCAN": 177.1, "LDA": 173.4, "PBE0": 177.2, "ωB97M-V": 178.5, "Hartree–Fock": 183.9, "MP2": 178.5, "CCSD(T)": 179.5, "ZBL": 152.1, "Kr–C": 141.2, "Molière": 193.9}, {"distance_Å": 1.1, "r²SCAN": 122.0, "LDA": 118.7, "PBE0": 122.1, "ωB97M-V": 123.3, "Hartree–Fock": 128.4, "MP2": 123.3, "CCSD(T)": 124.2, "ZBL": 101.9, "Kr–C": 93.18, "Molière": 126.8}, {"distance_Å": 1.2, "r²SCAN": 83.79, "LDA": 81.07, "PBE0": 84.11, "ωB97M-V": 85.23, "Hartree–Fock": 89.53, "MP2": 85.03, "CCSD(T)": 85.88, "ZBL": 69.62, "Kr–C": 62.28, "Molière": 83.57}, {"distance_Å": 1.3, "r²SCAN": 57.06, "LDA": 54.79, "PBE0": 57.47, "ωB97M-V": 58.48, "Hartree–Fock": 62.34, "MP2": 58.1, "CCSD(T)": 59.02, "ZBL": 48.35, "Kr–C": 42.06, "Molière": 55.47}, {"distance_Å": 1.4, "r²SCAN": 39.26, "LDA": 36.81, "PBE0": 39.43, "ωB97M-V": 40.01, "Hartree–Fock": 44.06, "MP2": 39.58, "CCSD(T)": 40.4, "ZBL": 34.11, "Kr–C": 28.64, "Molière": 37.04}, {"distance_Å": 1.5, "r²SCAN": 26.95, "LDA": 24.83, "PBE0": 27.13, "ωB97M-V": 27.66, "Hartree–Fock": 31.23, "MP2": 27.28, "CCSD(T)": 28.0, "ZBL": 24.4, "Kr–C": 19.63, "Molière": 24.86}, {"distance_Å": 1.6, "r²SCAN": 18.44, "LDA": 16.63, "PBE0": 18.67, "ωB97M-V": 19.18, "Hartree–Fock": 22.36, "MP2": 19.12, "CCSD(T)": 19.52, "ZBL": 17.69, "Kr–C": 13.53, "Molière": 16.76}, {"distance_Å": 1.8, "r²SCAN": 7.582, "LDA": 6.221, "PBE0": 7.882, "ωB97M-V": 8.396, "Hartree–Fock": 11.1, "MP2": 8.164, "CCSD(T)": 8.741, "ZBL": 9.624, "Kr–C": 6.511, "Molière": 7.706}, {"distance_Å": 2.0, "r²SCAN": 1.676, "LDA": 0.625, "PBE0": 1.99, "ωB97M-V": 2.451, "Hartree–Fock": 4.845, "MP2": 2.324, "CCSD(T)": 2.797, "ZBL": 5.445, "Kr–C": 3.177, "Molière": 3.587}, {"distance_Å": 2.2, "r²SCAN": -1.354, "LDA": -2.176, "PBE0": -1.032, "ωB97M-V": -0.617, "Hartree–Fock": 1.389, "MP2": -0.687, "CCSD(T)": -0.31, "ZBL": 3.18, "Kr–C": 1.567, "Molière": 1.686}, {"distance_Å": 2.4, "r²SCAN": -2.716, "LDA": -3.376, "PBE0": -2.383, "ωB97M-V": -1.992, "Hartree–Fock": -0.277, "MP2": -2.05, "CCSD(T)": -1.748, "ZBL": 1.903, "Kr–C": 0.78, "Molière": 0.799}], "closest_approach": {"about": "The turning point of a head-on collision with that energy in the centre-of-mass frame, by interpolating each method's energies.", "values": [{"energy_eV": 1, "distance_Å": {"r²SCAN": 2.034, "LDA": 1.981, "PBE0": 2.051, "ωB97M-V": 2.077, "Hartree–Fock": 2.231, "MP2": 2.071, "CCSD(T)": 2.097, "ZBL": 2.662, "Kr–C": 2.328, "Molière": 2.34}, "formulas'_errors_in_%_of_r²SCAN's_distance": {"ZBL": 30.8, "Kr–C": 14.5, "Molière": 15.0}, "of_the_methods_but_Hartree–Fock": {"spread_in_%_of_r²SCAN's_distance": 5.7, "against_ZBL": "all stop the atoms closer together"}}, {"energy_eV": 3, "distance_Å": {"r²SCAN": 1.942, "LDA": 1.898, "PBE0": 1.955, "ωB97M-V": 1.975, "Hartree–Fock": 2.092, "MP2": 1.969, "CCSD(T)": 1.991, "ZBL": 2.222, "Kr–C": 2.016, "Molière": 2.047}, "formulas'_errors_in_%_of_r²SCAN's_distance": {"ZBL": 14.4, "Kr–C": 3.8, "Molière": 5.4}, "of_the_methods_but_Hartree–Fock": {"spread_in_%_of_r²SCAN's_distance": 4.7, "against_ZBL": "all stop the atoms closer together"}}, {"energy_eV": 10, "distance_Å": {"r²SCAN": 1.744, "LDA": 1.712, "PBE0": 1.75, "ωB97M-V": 1.762, "Hartree–Fock": 1.828, "MP2": 1.757, "CCSD(T)": 1.769, "ZBL": 1.787, "Kr–C": 1.682, "Molière": 1.733}, "formulas'_errors_in_%_of_r²SCAN's_distance": {"ZBL": 2.5, "Kr–C": -3.5, "Molière": -0.6}, "of_the_methods_but_Hartree–Fock": {"spread_in_%_of_r²SCAN's_distance": 3.3, "against_ZBL": "all stop the atoms closer together"}}, {"energy_eV": 30, "distance_Å": {"r²SCAN": 1.472, "LDA": 1.452, "PBE0": 1.473, "ωB97M-V": 1.478, "Hartree–Fock": 1.512, "MP2": 1.474, "CCSD(T)": 1.481, "ZBL": 1.438, "Kr–C": 1.388, "Molière": 1.453}, "formulas'_errors_in_%_of_r²SCAN's_distance": {"ZBL": -2.3, "Kr–C": -5.7, "Molière": -1.3}, "of_the_methods_but_Hartree–Fock": {"spread_in_%_of_r²SCAN's_distance": 2.0, "against_ZBL": "all stop the atoms farther apart"}}, {"energy_eV": 100, "distance_Å": {"r²SCAN": 1.153, "LDA": 1.145, "PBE0": 1.154, "ωB97M-V": 1.157, "Hartree–Fock": 1.169, "MP2": 1.157, "CCSD(T)": 1.159, "ZBL": 1.105, "Kr–C": 1.083, "Molière": 1.157}, "formulas'_errors_in_%_of_r²SCAN's_distance": {"ZBL": -4.2, "Kr–C": -6.1, "Molière": 0.3}, "of_the_methods_but_Hartree–Fock": {"spread_in_%_of_r²SCAN's_distance": 1.2, "against_ZBL": "all stop the atoms farther apart"}}, {"energy_eV": 300, "distance_Å": {"r²SCAN": 0.863, "LDA": 0.859, "PBE0": 0.863, "ωB97M-V": 0.865, "Hartree–Fock": 0.869, "MP2": 0.865, "CCSD(T)": 0.866, "ZBL": 0.841, "Kr–C": 0.829, "Molière": 0.9}, "formulas'_errors_in_%_of_r²SCAN's_distance": {"ZBL": -2.5, "Kr–C": -4.0, "Molière": 4.2}, "of_the_methods_but_Hartree–Fock": {"spread_in_%_of_r²SCAN's_distance": 0.7, "against_ZBL": "all stop the atoms farther apart"}}, {"energy_eV": 1000, "distance_Å": {"r²SCAN": 0.606, "LDA": 0.605, "PBE0": 0.606, "ωB97M-V": 0.607, "Hartree–Fock": 0.608, "MP2": 0.607, "CCSD(T)": 0.607, "ZBL": 0.595, "Kr–C": 0.589, "Molière": 0.639}, "formulas'_errors_in_%_of_r²SCAN's_distance": {"ZBL": -1.8, "Kr–C": -2.9, "Molière": 5.4}, "of_the_methods_but_Hartree–Fock": {"spread_in_%_of_r²SCAN's_distance": 0.4, "against_ZBL": "all stop the atoms farther apart"}}, {"energy_eV": 3000, "distance_Å": {"r²SCAN": 0.4147, "LDA": 0.4139, "PBE0": 0.4146, "ωB97M-V": 0.4148, "Hartree–Fock": 0.4154, "MP2": 0.415, "CCSD(T)": 0.415, "ZBL": 0.4123, "Kr–C": 0.4089, "Molière": 0.4311}, "formulas'_errors_in_%_of_r²SCAN's_distance": {"ZBL": -0.6, "Kr–C": -1.4, "Molière": 4.0}, "of_the_methods_but_Hartree–Fock": {"spread_in_%_of_r²SCAN's_distance": 0.3, "against_ZBL": "all stop the atoms farther apart"}}]}, "momentum_transfer_cross_section": {"about": "The classical scattering integral of 1 − cos θ over the impact area, at that energy in the centre-of-mass frame, by our own quadrature. A calculated curve counts only where it's positive, so the pair's attraction is left out. The nuclear stopping is the energy that the moving atom loses to one at rest, integrated over the impact area, and so is that area times half its loss in a head-on collision. It's for the elements' mean masses, and leaves out electronic stopping.", "values": [{"energy_eV": 100, "area_Å²": {"r²SCAN": 4.93, "LDA": 4.85, "PBE0": 4.94, "ωB97M-V": 4.97, "Hartree–Fock": 5.09, "MP2": 4.95, "CCSD(T)": 4.98, "ZBL": 4.5, "Kr–C": 4.3, "Molière": 4.84}, "formulas'_errors_in_%_of_r²SCAN's_area": {"ZBL": -8.7, "Kr–C": -12.8, "Molière": -1.9}, "nuclear_stopping": {"Ca on Te": {"energy_in_the_laboratory_eV": 131, "eV_Å²": {"r²SCAN": 236.0, "ZBL": 215.0}}, "Te on Ca": {"energy_in_the_laboratory_eV": 418, "eV_Å²": {"r²SCAN": 751.0, "ZBL": 685.0}}}}, {"energy_eV": 300, "area_Å²": {"r²SCAN": 2.91, "LDA": 2.88, "PBE0": 2.91, "ωB97M-V": 2.92, "Hartree–Fock": 2.96, "MP2": 2.92, "CCSD(T)": 2.92, "ZBL": 2.68, "Kr–C": 2.6, "Molière": 3.03}, "formulas'_errors_in_%_of_r²SCAN's_area": {"ZBL": -7.7, "Kr–C": -10.5, "Molière": 4.3}, "nuclear_stopping": {"Ca on Te": {"energy_in_the_laboratory_eV": 394, "eV_Å²": {"r²SCAN": 417.0, "ZBL": 385.0}}, "Te on Ca": {"energy_in_the_laboratory_eV": 1255, "eV_Å²": {"r²SCAN": 1330.0, "ZBL": 1220.0}}}}, {"energy_eV": 1000, "area_Å²": {"r²SCAN": 1.45, "LDA": 1.45, "PBE0": 1.45, "ωB97M-V": 1.46, "Hartree–Fock": 1.47, "MP2": 1.46, "CCSD(T)": 1.46, "ZBL": 1.4, "Kr–C": 1.37, "Molière": 1.62}, "formulas'_errors_in_%_of_r²SCAN's_area": {"ZBL": -3.8, "Kr–C": -6.1, "Molière": 11.5}, "nuclear_stopping": {"Ca on Te": {"energy_in_the_laboratory_eV": 1314, "eV_Å²": {"r²SCAN": 695.0, "ZBL": 669.0}}, "Te on Ca": {"energy_in_the_laboratory_eV": 4184, "eV_Å²": {"r²SCAN": 2210.0, "ZBL": 2130.0}}}}, {"energy_eV": 3000, "area_Å²": {"r²SCAN": 0.722, "LDA": 0.719, "PBE0": 0.722, "ωB97M-V": 0.722, "Hartree–Fock": 0.725, "MP2": 0.723, "CCSD(T)": 0.724, "ZBL": 0.702, "Kr–C": 0.69, "Molière": 0.794}, "formulas'_errors_in_%_of_r²SCAN's_area": {"ZBL": -2.7, "Kr–C": -4.5, "Molière": 10.0}, "nuclear_stopping": {"Ca on Te": {"energy_in_the_laboratory_eV": 3942, "eV_Å²": {"r²SCAN": 1040.0, "ZBL": 1010.0}}, "Te on Ca": {"energy_in_the_laboratory_eV": 12551, "eV_Å²": {"r²SCAN": 3300.0, "ZBL": 3210.0}}}}]}, "electronic_states": {"about": "In r²SCAN. The screening is the energy as a share of the bare nuclei's repulsion. The spin is the excess of electrons with one spin over those with the other, or 2S. Where S² is well over S(S + 1), the determinant mixes several spin states, and its spin needn't be the true ground state's. Other methods' spins are given where their lowest configuration's differs. A dipole is positive if the second atom's end is. The next configuration's energy is over the lowest's, and is given only where one that was run lies within 1 eV. It has to differ in its numbers of σ, π, δ or φ electrons, or of doubly filled orbitals.", "values": [{"distance_Å": 0.25, "screening": 0.178, "electrons": "28 σ, 29 π, 12 δ, 3 φ", "spin": 2, "S²": 2.01, "highest_filled_level_eV": -3.03, "dipole_D": 1.0, "starts_tried": 26}, {"distance_Å": 0.3, "screening": 0.14, "electrons": "30 σ, 30 π, 12 δ", "spin": 2, "S²": 2.02, "highest_filled_level_eV": -4.28, "dipole_D": 2.54, "next_configuration_eV": 0.08, "starts_tried": 19}, {"distance_Å": 0.35, "screening": 0.11, "electrons": "29 σ, 31 π, 12 δ", "spin": 2, "S²": 2.01, "highest_filled_level_eV": -4.43, "dipole_D": 1.34, "spin_in_other_methods": {"LDA": 0, "PBE0": 0, "ωB97M-V": 0, "MP2": 0, "CCSD(T)": 0}, "next_configuration_eV": 0.02, "starts_tried": 14}, {"distance_Å": 0.4, "screening": 0.0883, "electrons": "28 σ, 32 π, 12 δ", "spin": 0, "S²": 0.0, "highest_filled_level_eV": -4.41, "dipole_D": -3.65, "next_configuration_eV": 0.8, "starts_tried": 9}, {"distance_Å": 0.45, "screening": 0.0723, "electrons": "28 σ, 32 π, 12 δ", "spin": 0, "S²": 0.0, "highest_filled_level_eV": -4.3, "dipole_D": -4.14, "starts_tried": 9}, {"distance_Å": 0.5, "screening": 0.0602, "electrons": "29 σ, 31 π, 12 δ", "spin": 2, "S²": 2.01, "highest_filled_level_eV": -3.55, "dipole_D": -5.12, "spin_in_other_methods": {"Hartree–Fock": 4}, "next_configuration_eV": 0.17, "starts_tried": 20}, {"distance_Å": 0.6, "screening": 0.0415, "electrons": "30 σ, 30 π, 12 δ", "spin": 2, "S²": 2.01, "highest_filled_level_eV": -3.65, "dipole_D": -2.95, "starts_tried": 20}, {"distance_Å": 0.7, "screening": 0.0287, "electrons": "30 σ, 30 π, 12 δ", "spin": 2, "S²": 2.01, "highest_filled_level_eV": -3.18, "dipole_D": -1.1, "starts_tried": 23}, {"distance_Å": 0.8, "screening": 0.0208, "electrons": "30 σ, 31 π, 11 δ", "spin": 2, "S²": 2.01, "highest_filled_level_eV": -3.81, "dipole_D": -1.88, "next_configuration_eV": 0.53, "starts_tried": 18}, {"distance_Å": 0.9, "screening": 0.0156, "electrons": "30 σ, 32 π, 10 δ", "spin": 2, "S²": 2.0, "highest_filled_level_eV": -4.71, "dipole_D": -3.87, "next_configuration_eV": 0.9, "starts_tried": 21}, {"distance_Å": 1.0, "screening": 0.0118, "electrons": "30 σ, 32 π, 10 δ", "spin": 2, "S²": 2.01, "highest_filled_level_eV": -4.17, "dipole_D": -4.24, "next_configuration_eV": 0.83, "starts_tried": 20}, {"distance_Å": 1.1, "screening": 0.00896, "electrons": "30 σ, 32 π, 10 δ", "spin": 2, "S²": 2.01, "highest_filled_level_eV": -3.02, "dipole_D": -4.11, "next_configuration_eV": 0.73, "starts_tried": 19}, {"distance_Å": 1.2, "screening": 0.00671, "electrons": "31 σ, 32 π, 9 δ", "spin": 2, "S²": 2.0, "highest_filled_level_eV": -3.41, "dipole_D": -1.26, "next_configuration_eV": 0.24, "starts_tried": 16}, {"distance_Å": 1.3, "screening": 0.00495, "electrons": "31 σ, 32 π, 9 δ", "spin": 2, "S²": 2.01, "highest_filled_level_eV": -3.33, "dipole_D": -1.59, "spin_in_other_methods": {"MP2": 0, "CCSD(T)": 0}, "next_configuration_eV": 0.79, "starts_tried": 17}, {"distance_Å": 1.4, "screening": 0.00367, "electrons": "31 σ, 32 π, 9 δ", "spin": 2, "S²": 2.01, "highest_filled_level_eV": -2.67, "dipole_D": -1.59, "spin_in_other_methods": {"LDA": 0, "PBE0": 0, "ωB97M-V": 0, "MP2": 0, "CCSD(T)": 0}, "next_configuration_eV": 0.03, "starts_tried": 14}, {"distance_Å": 1.5, "screening": 0.0027, "electrons": "32 σ, 32 π, 8 δ", "spin": 0, "S²": 0.0, "highest_filled_level_eV": -3.64, "dipole_D": -0.62, "next_configuration_eV": 0.53, "starts_tried": 12}, {"distance_Å": 1.6, "screening": 0.00197, "electrons": "32 σ, 32 π, 8 δ", "spin": 0, "S²": 0.2, "highest_filled_level_eV": -3.7, "dipole_D": -1.33, "next_configuration_eV": 0.41, "starts_tried": 12}, {"distance_Å": 1.8, "screening": 0.000911, "electrons": "32 σ, 32 π, 8 δ", "spin": 0, "S²": 0.0, "highest_filled_level_eV": -3.76, "dipole_D": -4.12, "next_configuration_eV": 0.84, "starts_tried": 12}, {"distance_Å": 2.0, "screening": 0.000224, "electrons": "32 σ, 32 π, 8 δ", "spin": 0, "S²": 0.0, "highest_filled_level_eV": -4.09, "dipole_D": -6.5, "starts_tried": 14}, {"distance_Å": 2.2, "screening": -0.000199, "electrons": "32 σ, 32 π, 8 δ", "spin": 0, "S²": 0.0, "highest_filled_level_eV": -4.41, "dipole_D": -8.17, "starts_tried": 10}, {"distance_Å": 2.4, "screening": -0.000435, "electrons": "32 σ, 32 π, 8 δ", "spin": 0, "S²": 0.0, "highest_filled_level_eV": -4.42, "dipole_D": -9.37, "starts_tried": 14}]}, "convergence_with_the_basis": [{"distance_Å": 0.4, "r²SCAN_eV": {"double_zeta": 3342.5, "triple_zeta": 3304.4, "quadruple_zeta": 3297.6}, "triple_over_quadruple_in_%": 0.2}, {"distance_Å": 0.9, "r²SCAN_eV": {"double_zeta": 266.3, "triple_zeta": 259.2, "quadruple_zeta": 258.5}, "triple_over_quadruple_in_%": 0.3}, {"distance_Å": 1.5, "r²SCAN_eV": {"double_zeta": 27.5, "triple_zeta": 26.95, "quadruple_zeta": 26.83}, "triple_over_quadruple_in_%": 0.5}, {"distance_Å": 2.0, "r²SCAN_eV": {"double_zeta": 1.791, "triple_zeta": 1.676, "quadruple_zeta": 1.65}, "triple_over_quadruple_in_%": 1.6}], "against_VASP": {"about": "How close VASP's PAW files can come. These are other runs than those above: r²SCAN without spin and with Fermi smearing of 0.3 eV, for the pair and its atoms, so that both codes treat spin and occupations alike. The values are free energies. VASP had its PBE-made files, a cubic box of 11 Å and the stated cutoff. Its error is against PySCF with all electrons, and includes those of its frozen cores, its overlapping spheres, its cutoff and its box, and that of PySCF's basis. The box's reached 3.5% in tests with Cs, at 3 eV. VASP's error is given as a percentage only where the all-electron repulsion is over 3 eV. A null is a run that didn't converge or finish, as VASP's may not where its spheres overlap far.", "values": [{"distance_Å": 0.9, "all_electrons_eV": 259.4, "VASP_eV": {"Ca_pv and Te at 400 eV": 32.68, "Ca_sv and Te at 400 eV": 101.9, "Ca_sv_GW and Te_sv_GW at 900 eV": 280.2}, "error_in_%": {"Ca_pv and Te at 400 eV": -87.4, "Ca_sv and Te at 400 eV": -60.7, "Ca_sv_GW and Te_sv_GW at 900 eV": 8.0}}, {"distance_Å": 1.0, "all_electrons_eV": 177.5, "VASP_eV": {"Ca_pv and Te at 400 eV": 21.26, "Ca_sv and Te at 400 eV": 73.36, "Ca_sv_GW and Te_sv_GW at 900 eV": 184.7}, "error_in_%": {"Ca_pv and Te at 400 eV": -88.0, "Ca_sv and Te at 400 eV": -58.7, "Ca_sv_GW and Te_sv_GW at 900 eV": 4.1}}, {"distance_Å": 1.1, "all_electrons_eV": 122.2, "VASP_eV": {"Ca_pv and Te at 400 eV": 17.32, "Ca_sv and Te at 400 eV": 57.18, "Ca_sv_GW and Te_sv_GW at 900 eV": 122.9}, "error_in_%": {"Ca_pv and Te at 400 eV": -85.8, "Ca_sv and Te at 400 eV": -53.2, "Ca_sv_GW and Te_sv_GW at 900 eV": 0.5}}, {"distance_Å": 1.2, "all_electrons_eV": 83.82, "VASP_eV": {"Ca_pv and Te at 400 eV": 16.7, "Ca_sv and Te at 400 eV": 47.29, "Ca_sv_GW and Te_sv_GW at 900 eV": 82.86}, "error_in_%": {"Ca_pv and Te at 400 eV": -80.1, "Ca_sv and Te at 400 eV": -43.6, "Ca_sv_GW and Te_sv_GW at 900 eV": -1.2}}, {"distance_Å": 1.3, "all_electrons_eV": 57.18, "VASP_eV": {"Ca_pv and Te at 400 eV": 16.9, "Ca_sv and Te at 400 eV": 39.39, "Ca_sv_GW and Te_sv_GW at 900 eV": 56.62}, "error_in_%": {"Ca_pv and Te at 400 eV": -70.4, "Ca_sv and Te at 400 eV": -31.1, "Ca_sv_GW and Te_sv_GW at 900 eV": -1.0}}, {"distance_Å": 1.4, "all_electrons_eV": 39.04, "VASP_eV": {"Ca_pv and Te at 400 eV": 16.77, "Ca_sv and Te at 400 eV": 31.63, "Ca_sv_GW and Te_sv_GW at 900 eV": 38.86}, "error_in_%": {"Ca_pv and Te at 400 eV": -57.1, "Ca_sv and Te at 400 eV": -19.0, "Ca_sv_GW and Te_sv_GW at 900 eV": -0.5}}, {"distance_Å": 1.5, "all_electrons_eV": 26.82, "VASP_eV": {"Ca_pv and Te at 400 eV": 15.85, "Ca_sv and Te at 400 eV": 24.17, "Ca_sv_GW and Te_sv_GW at 900 eV": 26.71}, "error_in_%": {"Ca_pv and Te at 400 eV": -40.9, "Ca_sv and Te at 400 eV": -9.9, "Ca_sv_GW and Te_sv_GW at 900 eV": -0.4}}, {"distance_Å": 1.6, "all_electrons_eV": 18.33, "VASP_eV": {"Ca_pv and Te at 400 eV": 13.89, "Ca_sv and Te at 400 eV": 17.59, "Ca_sv_GW and Te_sv_GW at 900 eV": 18.22}, "error_in_%": {"Ca_pv and Te at 400 eV": -24.2, "Ca_sv and Te at 400 eV": -4.0, "Ca_sv_GW and Te_sv_GW at 900 eV": -0.6}}, {"distance_Å": 1.8, "all_electrons_eV": 7.557, "VASP_eV": {"Ca_pv and Te at 400 eV": 7.322, "Ca_sv and Te at 400 eV": 7.678, "Ca_sv_GW and Te_sv_GW at 900 eV": 7.494}, "error_in_%": {"Ca_pv and Te at 400 eV": -3.1, "Ca_sv and Te at 400 eV": 1.6, "Ca_sv_GW and Te_sv_GW at 900 eV": -0.8}}, {"distance_Å": 2.0, "all_electrons_eV": 1.689, "VASP_eV": {"Ca_pv and Te at 400 eV": 1.893, "Ca_sv and Te at 400 eV": 1.782, "Ca_sv_GW and Te_sv_GW at 900 eV": 1.661}}, {"distance_Å": 2.2, "all_electrons_eV": -1.341, "VASP_eV": {"Ca_pv and Te at 400 eV": -1.152, "Ca_sv and Te at 400 eV": -1.279, "Ca_sv_GW and Te_sv_GW at 900 eV": -1.347}}]}, "run_times": ["a free atom's levels in PySCF, in r²SCAN and then Hartree–Fock, to choose its frozen core, 2 runs (1 atoms): 3 to 5 s each on 16 vCPUs (AMD EPYC).", "all-electron runs of a free atom in PySCF: a search of its configurations in r²SCAN, and then LDA, PBE0, ωB97M-V, Hartree–Fock, MP2 and CCSD(T), 2 runs (1 atoms): 25 to 182 s each on 16 vCPUs (AMD EPYC).", "all-electron runs of the pair at each distance in PySCF: a search of its configurations in r²SCAN, and then LDA, PBE0, ωB97M-V, Hartree–Fock, MP2 and CCSD(T) (2 atoms): 3,474 s on 32 vCPUs (AMD EPYC).", "a search of the pair's configurations, in all-electron Hartree–Fock in PySCF (2 atoms): 1,307 s on 16 vCPUs (AMD EPYC).", "all-electron r²SCAN single points without spin in PySCF, of the pair and its atoms (2 atoms): 85 s on 16 vCPUs (AMD EPYC)."]}